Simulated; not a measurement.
{"formula": "CsMnN2", "space_group": "Cmce", "property": "relaxed structure and formation energy", "method": {"name": "r²SCAN", "program": "dft", "known_error": "On magnetic metals in our tests, it missed measured formation enthalpies by 0.08 eV per atom and volumes by 2% on average. Its competing phases and elements may have used any of our builds. Put on one zero, their energies agreed within 0.13 meV per atom in nine of ten, but about one magnetic run in fifty ended in another state."}, "notes": ["A learned potential took the relaxation's first steps, and DFT finished it. No distortion of lower symmetry was looked for, except any that an order of spins or orbitals brings, so the crystal may be unstable against one.", "The hull is built from a list of measured and predicted phases of these elements, in the same method. Most of those were relaxed by a learned potential and then loosely by DFT, which in a few left the potential's cell as it was.", "In our tests the cohesive energies of 22 transition metals missed by 0.4 eV per atom on average, and a compound carries its elements' errors in proportion.", "A label such as N1 counts that element's sites, in the structure's order.", "The formation energy is relative to bcc Cs, antiferromagnetic δ-Mn (lower in r²SCAN than its usual form) and N₂ molecules.", "r²SCAN can give a metal moments that are too large, or that the real one lacks, and can choose the wrong order."], "caution": "Some of these results are doubtful; see the notes after them.", "values": {"formation_energy_eV_per_atom": -0.363, "energy_above_hull_meV_per_atom": 38, "cohesive_energy_eV_per_atom": 3.74, "band_gap_eV": 0.0, "states_at_fermi_level_per_eV_per_atom": 0.24, "unenhanced_sommerfeld_coefficient_mJ_per_K2_per_mol_of_atoms": 0.57, "density_g_per_cm3": 4.73, "volume_Å3_per_atom": 18.96, "magnetic_order": "antiferromagnetic", "kind_of_order_is_decided_in_this_method": true, "net_moment_μB_per_formula_unit": 0.0, "dimensions_of_bonding": 3, "is_polar": false, "nearest_neighbours_Å": {"Mn–N": 1.74, "Cs–N": 3.04}, "neighbours": {"Cs": "8 N at 3.04 to 3.65 Å and 1 Mn at 3.55 Å [2 more N at 4.10 Å]", "Mn": "4 N (2 at 1.74, 1 at 1.77 and 1 at 1.79 Å) and 1 Mn at 2.43 Å [MnN₄ tetrahedron, angles 94 to 112°]", "N1": "2 Mn at 1.74 Å (155° apart) and 4 Cs (2 at 3.17 and 2 at 3.65 Å)", "N2": "2 Mn at 1.77 and 1.79 Å (86° apart) and 4 Cs (2 at 3.04, 1 at 3.16 and 1 at 3.34 Å)"}, "shortest_distances_of_other_pairs_Å": {"Cs–Cs": 3.79}, "lowest_mixture_of_other_formulas": [{"formula": "MnN", "space_group": "Fm-3m", "share_of_atoms": 0.375, "formation_energy_eV_per_atom": -0.587, "structure_is_from": "the Materials Project"}, {"formula": "Cs5Mn2N4", "space_group": "P1", "share_of_atoms": 0.344, "formation_energy_eV_per_atom": -0.337, "structure_is_from": "our own calculations"}, {"formula": "CsN2", "space_group": "Immm", "share_of_atoms": 0.281, "formation_energy_eV_per_atom": -0.231, "structure_is_from": "our own calculations"}], "energy_above_that_mixture_meV_per_atom": 38}, "structure": {"cell": {"a": 5.787, "b": 13.011, "c": 8.056}, "sites": [["Cs", "8f", 0, 0.1638, 0.062], ["Mn", "8f", 0, 0.0363, 0.639], ["N", "8e", 0.25, 0.4343, 0.25], ["N", "8f", 0, 0.0913, 0.436]], "relaxed_in": "r²SCAN", "before_relaxation": {"source": "a guess, made by putting other elements into another crystal's structure, and relaxing or resizing it with learned potentials", "space_group": "Cmce", "cell": {"a": 5.79, "b": 13.397, "c": 8.181}, "sites": [["Cs", "8f", 0, 0.1564, 0.055], ["Mn", "8f", 0, 0.0297, 0.6382], ["N", "8e", 0.25, 0.4484, 0.25], ["N", "8f", 0, 0.0918, 0.4443]]}}, "notes_on_the_results": {"notes": ["The states at the Fermi level are averaged over about 0.1 eV. Its bands overlap so little that this average may be what gives it most of them, so they and the Sommerfeld coefficient are only rough.", "Through its 4 N, Mn shares an edge with 1 Mn, and corners with 2 Mn (Mn–N–Mn 155°). That count leaves out Cs.", "Another structure of this formula, one built by analogy with a form of CsVN₂, in space group Fd-3m, lies 33 meV per atom above the crystal.", "It has no gap, as the valence and conduction bands overlap, by at least 0.13 eV.", "Without a U, r²SCAN may turn an insulating nitride with moments into a metal: in our tests HSE06 opened a gap of over 0.3 eV in 12 of 40 such metals."]}, "run_times": {"relaxation_and_ground_state": ["The learned potential PET-OMat, first guess at the structure, which DFT may not use (16 atoms): 14 s on 4 vCPUs (Intel Xeon).", "r²SCAN single point, 3 runs (16 atoms): from 12 s (120 k-points, light settings) to 27 s (45 k-points, spin-polarised) on 4 vCPUs, summing to 54 s.", "r²SCAN single point, 30 runs: from 8 s (16 atoms, 120 k-points, spin-polarised, light settings) to 66 s (32 atoms, 72 k-points, spin-polarised, light settings) on 16 vCPUs, summing to 9.4 min.", "r²SCAN relaxation, 13 runs: from 12 s (16 atoms, 120 k-points, 6 steps) to 1.7 min (32 atoms, 105 k-points, spin-polarised, 9 steps) on 16 vCPUs, summing to 11 min.", "r²SCAN single point with band energies, 3 runs (16 atoms, 300 k-points, spin-polarised): from 21 s (bands at 10 k-points) to 51 s (bands at 152 k-points) on 16 vCPUs (AMD EPYC), summing to 1.8 min.", "Together these used 6.0 vCPU-hours."]}}